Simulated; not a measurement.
{"formula": "HfZr3Rh2", "space_group": "P4mm", "property": "Bader charges", "method": {"name": "r²SCAN, with Bader's analysis of the density", "program": "our DFT code", "known_error": "In our tests on over 100 crystals, our DFT code's and VASP's mean charges of an element differed by 0.01 e in the median, and by about 0.3 e at most, in perchlorates, where our DFT code's match a calculation with all the electrons."}, "notes": ["A Bader charge is not an oxidation state: in a salt it's usually smaller, and in an alloy it also counts how the atoms share the space.", "Our own script averages the atoms' charges, and gives any maximum of the density on a bond between two like atoms of a non-metal or metalloid to those atoms.", "Electrons between the atoms, as in an electride, count as an atom's unless the density has a maximum there.", "The values leave out spin–orbit coupling."], "caution": "Some of these results are doubtful; see the notes after them.", "structure": {"cell": {"a": 3.288, "c": 10.595}, "sites": [["Hf", "1a", 0, 0, 0], ["Zr", "1a", 0, 0, 0.3073], ["Zr", "1b", 0.5, 0.5, 0.4998], ["Zr", "1b", 0.5, 0.5, 0.8104], ["Rh", "1a", 0, 0, 0.6534], ["Rh", "1b", 0.5, 0.5, 0.1505]], "relaxed_in": "r²SCAN", "starting_structure": "a calculated one from the Open Quantum Materials Database"}, "values": {"mean_charges_e": {"Hf": 0.84, "Zr": null, "Rh": -1.66}, "mean_basin_volumes_Å3": {"Hf": 17.2, "Zr": 16.6, "Rh": 22.8}, "electrons_outside_the_atoms_per_formula_unit": null}, "ground_state": {"method": "r²SCAN", "program": "our DFT code", "energy_above_hull_meV_per_atom": 14, "magnetic_order": "none"}, "notes_on_the_results": {"notes": ["The density has maxima away from the nuclei, whose 0.41 electrons per formula unit belong to no atom.", "Some are so faint that a small change of the density could remove them. Zr has +0.96 e with them and about +0.86 without, so its charge is not settled."]}, "run_times": {"this_property": ["Our DFT code, r²SCAN single point with Bader charges (6 atoms, 726 k-points): 37 s on 4 vCPUs (AMD EPYC)."]}}